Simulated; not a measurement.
{"formula": "SiC", "space_group": "P3m1", "property": "refractive index and optical absorption", "method": {"name": "r²SCAN by independent particles, moved to HSE06's gap, without excitons, local fields, phonons or spin–orbit coupling", "program": "our DFT code", "known_error": "In our tests on 54 crystals with direct gaps over 1.2 eV, it missed the refractive index measured below the gap by 3% on average, while Abbe numbers were about a quarter too high, and absorption near the edge was often only half the measured."}, "notes": ["The onsets share the error of HSE06's gap. In our tests on 150 semiconductors to which it gave 1 to 4 eV, HSE06 missed the measured gap by 0.3 eV on average, and was up to about 1 eV too narrow in ionic ones.", "The remaining notes are on the crystal's structure and ground state.", "The gap in r²SCAN is typically 20 to 30% too narrow, by our tests."], "caution": "Some of these results are doubtful; see the notes after them.", "values": {"refractive_index_at_long_wavelengths": 2.5, "electronic_permittivity": 6.23, "refractive_index_at_589_nm": 2.56, "refractive_index_at_589_nm_by_polarisation": {"across c": 2.55, "along c": 2.59}, "birefringence_at_long_wavelengths": 0.032, "birefringence_at_589_nm": 0.038, "abbe_number": 32, "onset_of_direct_absorption_at_1_per_μm_eV": 4.48, "onset_above_band_gap_eV": 1.85, "onset_of_direct_absorption_at_10_per_μm_eV": 5.69, "direct_absorption_at_589_nm_per_μm": 0, "efficiency_of_an_ideal_solar_cell_0.5_μm_thick_by_direct_absorption_percent": 0.0}, "measured": ["Measured on SiC (phase not stated): electronic permittivity 6.7 (approximate).", "Measured on SiC (phase not stated): electronic permittivity 6.7 (table mostly at 300 K).", "Measured on SiC (3C, F-43m): electronic permittivity 6.52 (index squared extrapolated to zero photon energy, refractive index extrapolation).", "Measured on SiC (moissanite): refractive index 2.65 (single crystal, synthetic gemstone).", "Measured on SiC (hexagonal, P63mc): refractive index 2.65 (at 589 nm, in the basal plane, 298 K).", "Measured on SiC (6H, P63mc): refractive index 2.68 (at 620 nm, along c, 293 K).", "Measured on SiC (hexagonal, P63mc): refractive index 2.63 (300 K).", "Measured on SiC (phase not stated): refractive index 2.648 (at 589 nm, in the basal plane).", "Measured on SiC (moissanite, P63mc): refractive index 2.654 (single crystal, at 755 nm, along c).", "Measured on SiC (β (cubic)): refractive index 2.63 (at 671 nm, approximate).", "Measured on SiC (hexagonal, P63mc): refractive index 2.647 (single crystal, at 590 nm, in the basal plane).", "Measured on SiC (4H, P63mc): refractive index 2.7771 (at 467 nm, along c, prism).", "Measured on SiC (6-layer polytype, P63mc): size of the birefringence 0.043 (at 589 nm, Thibault's sodium-light value).", "Measured on SiC (phase not stated): size of the birefringence 0.043 (single crystal, at 589 nm).", "Measured on SiC (α (4H or 6H)): size of the birefringence 0.043 (single crystal, at 589 nm)."], "structure": {"cell": {"a": 3.078, "c": 12.593}, "sites": [["Si", "1a", 0, 0, 0], ["Si", "1a", 0, 0, 0.4005], ["Si", "1b", "1/3", "2/3", 0.2001], ["Si", "1b", "1/3", "2/3", 0.6005], ["Si", "1c", "2/3", "1/3", 0.8003], ["C", "1a", 0, 0, 0.15], ["C", "1a", 0, 0, 0.5509], ["C", "1b", "1/3", "2/3", 0.3505], ["C", "1b", "1/3", "2/3", 0.7505], ["C", "1c", "2/3", "1/3", 0.9503]], "relaxed_in": "r²SCAN", "starting_structure": "a calculated one from the Materials Project"}, "ground_state": {"method": "r²SCAN", "program": "our DFT code", "energy_above_hull_meV_per_atom": 0, "magnetic_order": "none"}, "notes_on_the_results": {"notes": ["Every transition is moved up by 0.58 eV, which makes the least direct gap 3.86 eV, as in HSE06. The band gap in HSE06 is 2.63 eV, and without phonons nothing is absorbed between the two.", "The transition across r²SCAN's least direct gap, at L, is weak: its Kane energy 2|p|²/m is 0.03 eV, as a mean over polarisations (0.04 across c and 0.00 along c). The first transition at that point whose mean Kane energy is 1 eV or more lies 1.65 eV higher.", "Direct absorption that is under 1 per μm, but can still matter in a thick piece, begins at the least direct gap of 3.86 eV.", "Some polarisation reaches 1 per μm at 4.36 eV, and at 5.22 eV all of them do, a spread of 0.86 eV. By axis, it is first reached at 5.22 eV across c and 4.36 eV along c.", "Up to 11 eV, the mean ε₂, smoothed, has a peak of 19 at 8.1 eV.", "Sunlight (AM1.5G) offers 4.7 mA/cm² above the band gap of 2.63 eV, of which a film 500 nm thick on a mirror, with no reflection at its front, absorbs 0.0. With only the radiative loss of a perfect absorber with that gap, a film's efficiency would be 0.0%. That counts only direct absorption. With so indirect a gap a real film also absorbs with a phonon's help, as silicon does, and could be far more efficient.", "The remaining notes are on the crystal's structure and ground state.", "Another structure of this formula is level with the crystal within the error of its estimate. The estimate rests on a stored DFT result in VASP's r²SCAN, shifted by a fit to the scale of our DFT code's r²SCAN. Only the shift depends on a structure that a learned potential relaxed."]}, "run_times": {"this_property": ["Our DFT code, HSE06 single point with band energies (10 atoms, 144 k-points, bands at 1 k-point): 23 s on 16 vCPUs (Intel Xeon).", "Our DFT code, r²SCAN single point with independent-particle optics, 2 runs (10 atoms, 225 k-points): 15 s (1 k-point for the optics, 15 empty bands) and 97 s (26 empty bands) on 4 vCPUs (Intel Xeon).", "Together these used 14 vCPU-minutes."]}}